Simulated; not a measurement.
{"formula": "Ti2Zn", "space_group": "I4/mmm", "property": "electric field gradients and quadrupole couplings", "method": {"name": "r²SCAN", "program": "dft", "known_error": "In our tests on 74 crystals, 83 quadrupole couplings of various elements lay typically 10% from the measured ones, and within 25% four times in five, though small ones can be far off."}, "notes": ["The gradients are for atoms at rest. Vzz is the tensor's principal value of largest size. A coupling is the size of eQVzz/h, for the isotope's tabulated quadrupole moment Q (Stone, IAEA, INDC(NDS)-0833, 2021)."], "caution": "Some of these results are doubtful; see the notes after them.", "structure": {"cell": {"a": 3.023, "c": 10.553}, "sites": [["Ti", "4e", 0, 0, 0.3364], ["Zn", "2a", 0, 0, 0]], "relaxed_in": "r²SCAN", "starting_structure": "a calculated one from the Materials Project"}, "values": {"sites": {"Ti": {"Vzz_1e21_V_per_m2": 0.82, "asymmetry": 0.0, "isotope": "49Ti", "quadrupole_coupling_size_MHz": 4.89, "highest_NQR_line_MHz": 1.05}, "Zn": {"Vzz_1e21_V_per_m2": -1.36, "asymmetry": 0.0, "Vzz_axis": "along c", "isotope": "67Zn", "quadrupole_coupling_size_MHz": 4.0, "highest_NQR_line_MHz": 1.2}}}, "ground_state": {"method": "r²SCAN", "program": "dft", "energy_above_hull_meV_per_atom": 0, "magnetic_order": "none"}, "notes_on_the_results": {"notes": ["At Ti, a coarser mesh of k-points may change the gradient by up to a quarter, or by 0.04 × 10²¹ V/m² where it is small."]}, "run_times": {"this_property": ["r²SCAN single point with electric field gradients (3 atoms, 21,600 k-points): 8 s on 16 vCPUs (AMD EPYC).", "r²SCAN single point with electric field gradients (3 atoms, 8,000 k-points): 27 s on 4 vCPUs (Intel Xeon).", "Together these used 3.9 vCPU-minutes."]}}